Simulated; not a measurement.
{"material": "amorphous P₀.₆Ti₀.₄O₂.₃ on GaN", "family": "amorphous insulators on GaN and silicon carbide", "design": {"channel": "GaN", "host": "P", "guest": "Ti", "share": 0.4, "nitrogen": 0}, "what": "one cell of amorphous P₀.₆Ti₀.₄O₂.₃", "formula": "Ti13O76P20", "method": "Quenched from the melt with the learned potential PET-MAD, which also gave the vibrations, and relaxed with its cell in r²SCAN (our DFT code). The gap with vibrations is from one snapshot, so its difference from the gap at rest is noisy. A gap is at Γ. It passes over one filled level for every 20 anions, and up to as many empty ones that are spread over fewer than ten atoms. The optical permittivity is from r²SCAN in VASP.", "check_against_measurements": {"summary": "Barriers for holes were compared with 18 photoemission values from three groups, mostly of simple oxides on GaN. A change of insulator within one group's values was 0.63 eV off, against 1.03 eV for predicting no change, but among the metal oxides alone it was hardly better than predicting no change. Barriers for electrons failed the same check (1.6 eV off, no better than no change), and oxynitrides, the interface's own dipole and the other properties are unchecked.", "properties": {"barrier for holes": {"bar": "missed, with an error in a change of 0.63 eV, where 0.5 was allowed and predicting no change gives 1.03", "least_change_taken_as_resolved": "0.65 eV"}}, "failed": {"barrier for electrons": "an error in a change of 1.63 eV, against a bar of 0.50 and 1.60 for predicting no change"}}, "known_limit": "Against 12 measured cases on GaN and SiC, ten of this method's conduction edges were within about 0.8 eV, as often high as low. MgO's was about 3 eV too low, and that of an oxide of Al and Ti 1.5 eV too high. So a change in the barrier for electrons between insulators was no better than predicting none.", "caveats": ["By our own rule, a cell is partly crystallised if its cations' strongest Bragg peak is over half a perfect crystal's. Glassy ones have 0.15 to 0.4 of it, and some lie between.", "The hybrid's gaps of these glasses can miss those of real films by about 2 eV either way. Silica's is 9.9 eV against a measured 8.9 (Afanas'ev and Stesmans, 2000), and MgO's barriers on GaN are 2.3 eV for holes and 0.1 for electrons, against a measured 1.2 and 2.8 (Supardan and colleagues, 2019)."], "quench_ps": 14.4, "partly_crystallised": false, "density_g_cm3": 2.355, "optical_permittivity_zz": 2.762, "gap_ev": {"r2scan": 3.139, "hse06": 4.416, "dielectric_dependent_pbe0": 6.334, "dielectric_dependent_pbe0_with_vibrations": 5.924}, "cations": {"P": {"anions_around": 4.0, "median_bond_angstrom": 1.54}, "Ti": {"anions_around": 5.538, "median_bond_angstrom": 1.915}}, "largest_force_left_ev_angstrom": 0.032, "structure_from_learned_potential": {"lattice_angstrom": [[12.074, 0.0, 0.0], [0.0, 12.074, 0.0], [0.0, 0.0, 12.074]], "sites_fractional": [["P", 0.8134, 0.5589, 0.5616], ["O", 0.2809, 0.4158, 0.6091], ["P", 0.4222, 0.0925, 0.2574], ["O", 0.6987, 0.5647, 0.6089], ["O", 0.9527, 0.9558, 0.7561], ["O", 0.8287, 0.4921, 0.4571], ["O", 0.1056, 0.0315, 0.291], ["O", 0.3915, 0.2864, 0.7199], ["O", 0.5498, 0.7488, 0.0511], ["P", 0.437, 0.0515, 0.8698], ["O", 0.9435, 0.4934, 0.84], ["O", 0.4724, 0.0166, 0.3366], ["O", 0.858, 0.3058, 0.876], ["O", 0.7893, 0.2961, 0.6271], ["P", 0.8336, 0.4297, 0.877], ["Ti", 0.1465, 0.3999, 0.5211], ["O", 0.8331, 0.7635, 0.7703], ["O", 0.4296, 0.303, 0.5183], ["P", 0.7478, 0.577, 0.0536], ["P", 0.994, 0.5178, 0.7201], ["O", 0.5134, 0.3676, 0.2929], ["O", 0.8161, 0.4778, 0.9943], ["O", 0.7562, 0.6838, 0.9904], ["O", 0.104, 0.0964, 0.1044], ["O", 0.4727, 0.3834, 0.8914], ["O", 0.9047, 0.874, 0.5586], ["O", 0.2226, 0.3407, 0.4115], ["P", 0.084, 0.9556, 0.7364], ["O", 0.6941, 0.8618, 0.8955], ["O", 0.0929, 0.8383, 0.6834], ["O", 0.8318, 0.2432, 0.376], ["O", 0.3793, 0.2055, 0.3009], ["O", 0.4952, 0.5798, 0.8232], ["O", 0.4902, 0.4517, 0.6511], ["Ti", 0.8371, 0.0146, 0.671], ["Ti", 0.3767, 0.3425, 0.3783], ["Ti", 0.4902, 0.6279, 0.1053], ["O", 0.6769, 0.7854, 0.2151], ["O", 0.5089, 0.0218, 0.7786], ["O", 0.8791, 0.1021, 0.5571], ["O", 0.3002, 0.4913, 0.8323], ["Ti", 0.1964, 0.9637, 0.1651], ["O", 0.6294, 0.5394, 0.0678], ["P", 0.2491, 0.9063, 0.9003], ["O", 0.2971, 0.8065, 0.8532], ["O", 0.7404, 0.8593, 0.407], ["O", 0.0191, 0.6399, 0.7162], ["O", 0.4233, 0.185, 0.8873], ["O", 0.1158, 0.5422, 0.4642], ["Ti", 0.8431, 0.5221, 0.2946], ["P", 0.4083, 0.5075, 0.8828], ["O", 0.7853, 0.1217, 0.7597], ["O", 0.1271, 0.9392, 0.8603], ["Ti", 0.9503, 0.7766, 0.6708], ["P", 0.2864, 0.7257, 0.2732], ["O", 0.7025, 0.4514, 0.2728], ["O", 0.9941, 0.209, 0.2521], ["Ti", 0.8864, 0.2465, 0.5184], ["Ti", 0.7451, 0.265, 0.7642], ["O", 0.312, 0.019, 0.8618], ["P", 0.9353, 0.8951, 0.171], ["O", 0.8879, 0.4946, 0.6474], ["O", 0.2406, 0.8401, 0.2523], ["Ti", 0.4638, 0.6197, 0.4306], ["O", 0.868, 0.6751, 0.5552], ["O", 0.5256, 0.5703, 0.25], ["O", 0.3534, 0.7213, 0.3793], ["O", 0.5772, 0.7324, 0.3915], ["Ti", 0.6875, 0.8266, 0.0553], ["P", 0.7147, 0.8183, 0.7788], ["O", 0.0208, 0.3106, 0.5174], ["O", 0.469, 0.0167, 0.9905], ["P", 0.6846, 0.7652, 0.3383], ["O", 0.8184, 0.5873, 0.1581], ["O", 0.3762, 0.4967, 0.4046], ["O", 0.6358, 0.9692, 0.0934], ["P", 0.3981, 0.3738, 0.6196], ["P", 0.4747, 0.2797, 0.8184], ["O", 0.9224, 0.8482, 0.289], ["P", 0.5842, 0.4702, 0.3099], ["P", 0.5727, 0.074, 0.0585], ["P", 0.0344, 0.0951, 0.2087], ["O", 0.0446, 0.7354, 0.4344], ["O", 0.0511, 0.8753, 0.1299], ["O", 0.6297, 0.7329, 0.741], ["O", 0.5886, 0.2573, 0.7743], ["P", 0.8703, 0.2671, 0.2549], ["O", 0.7981, 0.2306, 0.1664], ["O", 0.7194, 0.9152, 0.6947], ["Ti", 0.8831, 0.7954, 0.428], ["O", 0.2417, 0.9161, 0.0257], ["O", 0.9875, 0.5855, 0.3068], ["O", 0.0827, 0.4417, 0.6857], ["O", 0.5103, 0.1273, 0.1597], ["P", 0.0814, 0.6297, 0.3779], ["O", 0.9226, 0.0277, 0.1893], ["O", 0.3224, 0.0438, 0.1901], ["O", 0.7333, 0.4416, 0.8041], ["O", 0.7814, 0.6767, 0.3577], ["O", 0.1807, 0.6461, 0.2938], ["O", 0.8435, 0.8628, 0.0933], ["O", 0.6291, 0.1556, 0.9896], ["Ti", 0.5603, 0.6012, 0.6834], ["O", 0.35, 0.68, 0.1748], ["O", 0.4731, 0.6531, 0.5802], ["O", 0.1278, 0.0519, 0.6789], ["O", 0.4124, 0.5415, 0.0056], ["O", 0.9089, 0.3897, 0.2563], ["O", 0.5849, 0.5119, 0.4297]]}, "structure_after_r2scan": {"lattice_angstrom": [[11.788, -0.118, 0.308], [-0.118, 12.116, -0.366], [0.308, -0.366, 12.154]], "sites_fractional": [["P", 0.801, 0.5521, 0.5528], ["O", 0.269, 0.4022, 0.6165], ["P", 0.4379, 0.0771, 0.2523], ["O", 0.6853, 0.5481, 0.6093], ["O", 0.9656, 0.0059, 0.7515], ["O", 0.8138, 0.4822, 0.4463], ["O", 0.1165, 0.0411, 0.2908], ["O", 0.3779, 0.288, 0.7335], ["O", 0.5584, 0.7532, 0.0307], ["P", 0.4348, 0.0619, 0.8721], ["O", 0.933, 0.5178, 0.8248], ["O", 0.4929, 0.9957, 0.3142], ["O", 0.8676, 0.3184, 0.8479], ["O", 0.7788, 0.2956, 0.6139], ["P", 0.8322, 0.4383, 0.8661], ["Ti", 0.1416, 0.3889, 0.5177], ["O", 0.8598, 0.7717, 0.7442], ["O", 0.4301, 0.2928, 0.5292], ["P", 0.7646, 0.5826, 0.0559], ["P", 0.9889, 0.5206, 0.7034], ["O", 0.5119, 0.3605, 0.2967], ["O", 0.8216, 0.4766, 0.9899], ["O", 0.7797, 0.6841, 0.9913], ["O", 0.1147, 0.0793, 0.1009], ["O", 0.4655, 0.3939, 0.8999], ["O", 0.9, 0.8707, 0.5479], ["O", 0.2242, 0.3181, 0.4114], ["P", 0.0941, 0.975, 0.7412], ["O", 0.7229, 0.8558, 0.8902], ["O", 0.0896, 0.8575, 0.6787], ["O", 0.8322, 0.2405, 0.3614], ["O", 0.3928, 0.1827, 0.3162], ["O", 0.4938, 0.5876, 0.836], ["O", 0.4776, 0.4516, 0.6622], ["Ti", 0.8431, 0.0189, 0.6657], ["Ti", 0.3809, 0.3239, 0.3899], ["Ti", 0.5049, 0.6456, 0.1194], ["O", 0.6344, 0.7598, 0.212], ["O", 0.4974, 0.0346, 0.7692], ["O", 0.8767, 0.0949, 0.5424], ["O", 0.2913, 0.5049, 0.8639], ["Ti", 0.2036, 0.9511, 0.1679], ["O", 0.6406, 0.5538, 0.0767], ["P", 0.245, 0.911, 0.8974], ["O", 0.2978, 0.8223, 0.8288], ["O", 0.7207, 0.8582, 0.3897], ["O", 0.0329, 0.6357, 0.6875], ["O", 0.4221, 0.1952, 0.8999], ["O", 0.1064, 0.5223, 0.4512], ["Ti", 0.8377, 0.5217, 0.2914], ["P", 0.4056, 0.5189, 0.9023], ["O", 0.7753, 0.1279, 0.7498], ["O", 0.1205, 0.9443, 0.8644], ["Ti", 0.9784, 0.7676, 0.628], ["P", 0.2822, 0.7316, 0.2922], ["O", 0.6973, 0.4548, 0.2611], ["O", 0.0084, 0.2137, 0.2418], ["Ti", 0.8771, 0.2357, 0.5049], ["Ti", 0.7411, 0.2699, 0.7536], ["O", 0.3061, 0.0306, 0.8855], ["P", 0.9362, 0.8917, 0.1876], ["O", 0.8828, 0.4971, 0.6316], ["O", 0.2358, 0.8445, 0.275], ["Ti", 0.4448, 0.6133, 0.4487], ["O", 0.849, 0.67, 0.5406], ["O", 0.5096, 0.559, 0.251], ["O", 0.3333, 0.7158, 0.4019], ["O", 0.5514, 0.733, 0.4036], ["Ti", 0.6944, 0.8251, 0.0399], ["P", 0.7371, 0.8147, 0.7681], ["O", 0.0151, 0.2992, 0.5088], ["O", 0.4807, 0.0217, 0.9814], ["P", 0.656, 0.7561, 0.3338], ["O", 0.8378, 0.5895, 0.156], ["O", 0.3678, 0.4838, 0.4252], ["O", 0.6468, 0.9707, 0.0797], ["P", 0.3889, 0.3668, 0.6304], ["P", 0.466, 0.2877, 0.8252], ["O", 0.9322, 0.8494, 0.3062], ["P", 0.5752, 0.4711, 0.3078], ["P", 0.5869, 0.075, 0.0489], ["P", 0.0452, 0.0936, 0.2081], ["O", 0.0658, 0.7259, 0.48], ["O", 0.0522, 0.8659, 0.1377], ["O", 0.647, 0.7273, 0.739], ["O", 0.5809, 0.265, 0.7719], ["P", 0.8817, 0.2694, 0.2454], ["O", 0.8171, 0.2333, 0.1511], ["O", 0.7264, 0.9139, 0.6961], ["Ti", 0.8545, 0.7916, 0.4228], ["O", 0.2382, 0.8987, 0.0223], ["O", 0.9671, 0.6157, 0.337], ["O", 0.0694, 0.4304, 0.6776], ["O", 0.5228, 0.1267, 0.1566], ["P", 0.0785, 0.6282, 0.396], ["O", 0.9278, 0.0248, 0.2049], ["O", 0.3359, 0.0299, 0.185], ["O", 0.7241, 0.446, 0.8078], ["O", 0.7538, 0.6713, 0.3497], ["O", 0.1705, 0.6495, 0.2996], ["O", 0.8351, 0.8547, 0.1252], ["O", 0.6475, 0.1571, 0.9844], ["Ti", 0.5529, 0.6018, 0.692], ["O", 0.3604, 0.6965, 0.1938], ["O", 0.4619, 0.6505, 0.597], ["O", 0.1714, 0.0558, 0.6932], ["O", 0.4204, 0.5559, 0.0243], ["O", 0.9179, 0.3944, 0.2553], ["O", 0.5789, 0.519, 0.4267]]}, "run_times": ["r²SCAN and HSE06 on the channel's crystal in our DFT code (4 atoms): 11 s on 16 vCPUs (Intel Xeon).", "melt, quench and vibrations of the glass with PET-MAD, 6 runs (109 atoms): 1,399 to 1,584 s each on 4 vCPUs (AMD EPYC, Intel Xeon).", "r²SCAN relaxation of the glass in our DFT code, 6 runs (109 atoms): 301 to 1,093 s each on 16 vCPUs (AMD EPYC, Intel Xeon).", "levels of the glass in our DFT code, once with HSE06 and twice with dielectric-dependent PBE0, 6 runs (109 atoms): 375 to 1,435 s each on 16 vCPUs (AMD EPYC, Intel Xeon).", "melt and quench of the insulator on the channel with PET-MAD, 10 runs (286 atoms): 1,087 to 2,784 s each on 16 vCPUs (AMD EPYC, Intel Xeon).", "r²SCAN relaxation of the stack in our DFT code, 10 runs (376 atoms): 444 to 765 s each on 16 vCPUs (AMD EPYC, Intel Xeon)."]}